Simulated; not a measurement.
{"formula": "Fe4Pd5Pt", "space_group": "P4/mmm", "property": "Bader charges", "method": {"name": "r²SCAN, with Bader's analysis of the density", "program": "our DFT code", "known_error": "In our tests on over 100 crystals, our DFT code's and VASP's mean charges of an element differed by 0.01 e in the median, and by about 0.3 e at most, in perchlorates, where our DFT code's match a calculation with all the electrons."}, "notes": ["Sites are numbered by element in the order of the structure's list, and are given only where an element's atoms differ by 0.05 e or more.", "A Bader charge is not an oxidation state: in a salt it's usually smaller, and in an alloy it also counts how the atoms share the space.", "Our own script averages the atoms' charges, and gives any maximum of the density on a bond between two like atoms of a non-metal or metalloid to those atoms.", "Electrons between the atoms, as in an electride, count as an atom's unless the density has a maximum there.", "The values leave out spin–orbit coupling.", "The remaining notes are on the crystal's structure and ground state.", "r²SCAN puts the magnetic metals Cr, Fe and Co too low in energy beside many of their compounds, so one that has been made can seem unstable, most of all where that element is among its competing phases.", "r²SCAN can give a metal moments that are too large, or that the real one lacks, and can choose the wrong order."], "caution": "The crystal's structure or ground state is in some doubt; see the notes after the results.", "values": {"mean_charges_e": {"Fe": 0.6, "Pd": -0.44, "Pt": -0.21}, "charges_of_unlike_sites_e": {"Pd1": -0.58, "Pd2": -0.58, "Pd3": -0.23}, "mean_basin_volumes_Å3": {"Fe": 11.0, "Pd": 15.8, "Pt": 16.6}}, "structure": {"cell": {"a": 2.716, "c": 18.972}, "sites": [["Fe", "2g", 0, 0, 0.0983], ["Fe", "2g", 0, 0, 0.2948], ["Pd", "1c", 0.5, 0.5, 0], ["Pd", "2h", 0.5, 0.5, 0.1964], ["Pd", "2h", 0.5, 0.5, 0.3904], ["Pt", "1b", 0, 0, 0.5]], "relaxed_in": "r²SCAN", "starting_structure": "a calculated one from the Alexandria database"}, "ground_state": {"method": "r²SCAN", "program": "our DFT code", "energy_above_hull_meV_per_atom": 71, "magnetic_order": "ferromagnetic", "kind_of_order_is_decided_in_this_method": false}, "notes_on_the_results": {"notes": ["The remaining notes are on the crystal's structure and ground state.", "The magnetic order is undecided, since the lowest states are too close to rank with confidence."]}, "run_times": {"this_property": ["Our DFT code, r²SCAN single point with Bader charges (10 atoms, 676 k-points, spin-polarised): 16 s on 16 vCPUs (AMD EPYC)."]}}